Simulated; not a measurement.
{"formula": "Na5CrCl8", "space_group": "Cmmm", "property": "Bader charges", "method": {"name": "r²SCAN+U+rVV10 (U = 1 eV on Cr), with Bader's analysis of the density", "program": "our DFT code", "known_error": "In our tests on over 100 crystals, our DFT code's and VASP's mean charges of an element differed by 0.01 e in the median, and by about 0.3 e at most, in perchlorates, where our DFT code's match a calculation with all the electrons."}, "notes": ["Sites are numbered by element in the order of the structure's list, and are given only where an element's atoms differ by 0.05 e or more.", "A Bader charge is not an oxidation state: in a salt it's usually smaller, and in an alloy it also counts how the atoms share the space.", "Our own script averages the atoms' charges, and gives any maximum of the density on a bond between two like atoms of a non-metal or metalloid to those atoms.", "The remaining notes are on the crystal's structure and ground state.", "In our tests on five chlorides and bromides, the gap in r²SCAN with a U was up to 1.5 eV too narrow.", "r²SCAN+U+rVV10 can choose the wrong magnetic order, or give one to a crystal that really has none."], "caution": "The crystal's structure or ground state is in some doubt; see the notes after the results.", "structure": {"cell": {"a": 7.763, "b": 10.914, "c": 7.816}, "sites": [["Na", "2a", 0, 0, 0], ["Na", "8m", 0.25, 0.25, 0.2427], ["Cr", "2d", 0, 0, 0.5], ["Cl", "4i", 0, 0.2505, 0], ["Cl", "4j", 0, 0.2187, 0.5], ["Cl", "8o", 0.2173, 0, 0.287]], "relaxed_in": "r²SCAN+U+rVV10 (U = 1 eV on Cr)", "starting_structure": "a calculated one, made by putting other elements into a structure from the Materials Project or the Crystallography Open Database and relaxing it with the learned potential PET-OMat"}, "values": {"mean_charges_e": {"Na": 0.88, "Cr": 1.67, "Cl": -0.76}, "charges_of_unlike_sites_e": {"Cl1": -0.87, "Cl2": -0.73, "Cl3": -0.72}, "mean_basin_volumes_Å3": {"Na": 9.0, "Cr": 9.2, "Cl": 33.5}}, "ground_state": {"method": "r²SCAN+U+rVV10", "program": "our DFT code", "energy_above_hull_meV_per_atom": 12, "magnetic_order": "ferromagnetic", "kind_of_order_is_decided_in_this_method": false}, "notes_on_the_results": {"notes": ["The basins leave out 3% of the cell, where the density is under 0.001 electrons per bohr³.", "The remaining notes are on the crystal's structure and ground state.", "The magnetic order is undecided, since the lowest states are too close to rank with confidence."]}, "run_times": {"this_property": ["Our DFT code, r²SCAN+U+rVV10 single point with Bader charges (14 atoms, 128 k-points, spin-polarised): 33 s on 16 vCPUs (Intel Xeon)."]}}